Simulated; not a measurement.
{"fragment": "CH3NCH", "formula": "C2H4N", "face": "Cu(111)", "about": "Part of a network of reactions for the thermal atomic layer deposition of Cu on itself. The slab was cut from the crystal at rev-vdW-DF2's lattice (a = 3.608 Å), and is 6.2 Å thick, with its lowest 50% of atoms held. In rev-vdW-DF2's tests of this slab with Cl, CO and an adatom, a finer k-mesh than the energies' moved an energy of adsorption by up to 0.02 eV (1.4%), a wider cell (where the site was the same) by 0.03 eV (2.2%), and more held layers by 0.04 eV (3.0%), where the percentages are of those energies' mean size.", "method": "Plane-wave PAW DFT. rev-vdW-DF2 made the structures and vibrations, from starts that learned potentials proposed, and r²SCAN+rVV10, optB88-vdW and RPBE are single points on those structures. optB88-vdW is close kin to rev-vdW-DF2, so their agreement shows little, and RPBE has no dispersion, so it binds large fragments too weakly. A star marks what is adsorbed. Each fragment is alone in its cell on a clean face, where a film that grows is crowded and rough. Energies are electronic, with no zero-point energy unless they say so. The slab is Cu64, with its lowest 32 atoms held, in a cell of 0.90 nm² by 22.5 Å, with a dipole correction. Its k-mesh is 2×2 shifted for structures and 4×4 shifted for energies, which are extrapolated from a Gaussian smearing of 0.2 eV. Each energy had a search for lower electronic states. rev-vdW-DF2's also tested for a magnet, and the other methods have spin only where it found one. Free molecules and solids were relaxed in rev-vdW-DF2 too, in cells and meshes of their own, and each method has one cutoff for them and the slab. Atoms count as bonded within 1.22 times the sum of their covalent radii plus 0.1 Å, and hollows of different stacking aren't told apart. Wavenumbers are with the slab held still, so by the reduced mass the stretch of a bond to one of its atoms is too low, by up to about half where that atom is much the lighter.", "search": "The learned potential PET-MAD relaxed 112 starts, which were made by docking it at random sites. It then tried 64 changes to the lowest. Another learned potential relaxed 144 more starts. DFT relaxed 5 of the proposed structures.", "known_errors": ["Against 9 binding energies of H, O and small molecules on Ru, Rh and Ir, derived from measurements, the mean absolute error was 0.33 eV (29% of the mean size) in rev-vdW-DF2, 0.49 (43%) in r²SCAN+rVV10, 0.33 (29%) in optB88-vdW and 0.29 (25%) in RPBE. In rev-vdW-DF2, all of them were too strong. RPBE's error is mostly that of NH₃ and two alkanes, which it binds too weakly or not at all. In rev-vdW-DF2, 7 differences between them of over 0.2 eV (0.61 on average) were 25% off, and 100% had the right sign. So rev-vdW-DF2 missed our pass mark (0.2 eV and 25%, with differences under 50% off and 85% right in sign). Trends between faces are barely tested. No measured case had a halogen, a precursor or a large ligand, or was on Mo or a compound.", "A random 75 early fragments were searched again, about three times as hard and from another seed. In rev-vdW-DF2 that found a state over 0.1 eV lower (3% of a mean formation energy) in 6 of them, by at most 0.8 eV. The larger ones among them had had about 50 to 65 starts on PET-MAD, where later ones have 112."], "formation_energy_eV": {"reaction": "2 CH4(g) + NH3(g) → CH3NCH* + 3.5 H2(g)", "rev-vdW-DF2": 2.9, "r²SCAN+rVV10": 3.03, "optB88-vdW": 2.84, "RPBE": 3.93, "range": "1.09 eV, 34% of their mean size (0.19 eV without RPBE)", "signs": "agree"}, "in_rev-vdW-DF2": {"bonded": "C to 2 Cu; N to 1 Cu", "bonds_to_the_slab_Å": {"C1–Cu(s)": [1.98, 2.24], "N3–Cu(s)": [1.98]}, "own_bonds_Å": {"C1–H2": 1.11, "C1–N3": 1.3, "N3–C4": 1.45, "C4–H5": 1.1, "C4–H6": 1.1, "C4–H7": 1.1}, "bader_charge_e": -0.35, "bader_charges_e": {"C1": 0.34, "H2": 0.03, "N3": -1.13, "C4": 0.32, "H5": 0.03, "H6": 0.01, "H7": 0.04}, "work_function_eV": {"clean": 5.02, "with_it": 4.17}, "d_band_centre_of_the_bonded_atoms_when_clean_eV": -2.44, "largest_move_of_a_slab_atom_Å": 0.15, "wavenumbers_cm-1": "52 100 141 158 198 260 339 596 812 940 1081 1098 1230 1362 1412 1426 1486 2880 2914 2989 3000", "poses_and_their_eV_above_it_on_the_structures_mesh": [["C to 2 Cu; N to 1 Cu", 0.0], ["C to 2 Cu; N to 1 Cu", 0.02]], "structure_Å": "C1 0.00 0.00 1.70; H2 -0.57 -0.31 2.60; N3 0.89 0.94 1.86; C4 1.15 1.59 3.13; H5 0.96 2.67 3.03; H6 0.51 1.18 3.93; H7 2.21 1.46 3.39; Cu(s) 0.24 -1.07 0.06; Cu(s) -0.99 1.15 0.06; Cu(s) 1.69 1.28 0.08"}, "run_times": ["a search for a fragment's poses with the learned potential PET-MAD (71 atoms): 788 s on 16 vCPUs (Intel Xeon).", "relaxations with a learned potential, and not DFT (71 atoms): 13 s on one shared H100.", "rev-vdW-DF2 relaxation of a slab, 6 runs (64 to 71 atoms): 33 to 386 s each on 16 vCPUs (AMD EPYC, Intel Xeon).", "rev-vdW-DF2 single point on a slab, with a search for lower electronic states, 3 runs (64 to 71 atoms): 61 to 447 s each on 16 vCPUs (AMD EPYC, Intel Xeon).", "r²SCAN+rVV10 single point on a slab, with a search for lower electronic states, 2 runs (64 to 71 atoms): 156 to 202 s each on 16 vCPUs (AMD EPYC).", "optB88-vdW single point on a slab, with a search for lower electronic states, 2 runs (64 to 71 atoms): 51 to 54 s each on 16 vCPUs (AMD EPYC).", "RPBE single point on a slab, with a search for lower electronic states, 2 runs (64 to 71 atoms): 42 to 49 s each on 16 vCPUs (AMD EPYC).", "rev-vdW-DF2 force constants of an adsorbate by finite differences in the DFT code, 2 runs (71 atoms): 271 to 525 s each on 16 vCPUs (AMD EPYC, Intel Xeon)."]}